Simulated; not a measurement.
{"formula": "Ag7Zn2InSb2", "space_group": "Cmmm", "property": "electric field gradients and quadrupole couplings", "method": {"name": "r²SCAN", "program": "dft", "known_error": "In our tests on 74 crystals, 83 quadrupole couplings of various elements lay typically 10% from the measured ones, and within 25% four times in five, though small ones can be far off."}, "notes": ["The gradients are for atoms at rest. Vzz is the tensor's principal value of largest size. A coupling is the size of eQVzz/h, for the isotope's tabulated quadrupole moment Q (Stone, IAEA, INDC(NDS)-0833, 2021). A site's number counts its element's sites in the structure's order.", "Spin–orbit coupling is left out, which can move the gradients at and beside In and Sb. In our tests it moved some heavy elements' by next to nothing, and Bi's in Bi₂Se₃ by over half."], "caution": "Some of these results are doubtful; see the notes after them.", "structure": {"cell": {"a": 5.874, "b": 5.971, "c": 13.129}, "sites": [["Ag", "2a", 0, 0, 0], ["Ag", "4h", 0.2337, 0, 0.5], ["Ag", "8m", 0.25, 0.25, 0.161], ["Zn", "4k", 0, 0, 0.3181], ["In", "2b", 0.5, 0, 0], ["Sb", "4l", 0, 0.5, 0.3204]], "relaxed_in": "r²SCAN", "starting_structure": "a calculated one from the Alexandria database"}, "values": {"sites": {"Ag1": {"Vzz_1e21_V_per_m2": -4.24, "asymmetry": 0.08}, "Ag2": {"Vzz_1e21_V_per_m2": 7.64, "asymmetry": 0.12}, "Ag3": {"Vzz_1e21_V_per_m2": 0.89, "asymmetry": 0.99}, "Zn": {"Vzz_1e21_V_per_m2": -1.17, "asymmetry": 0.49, "isotope": "67Zn", "quadrupole_coupling_size_MHz": 3.45, "highest_NQR_line_MHz": 0.993}, "In": {"Vzz_1e21_V_per_m2": 1.15, "asymmetry": 0.55, "isotope": "115In", "quadrupole_coupling_size_MHz": 21.4, "highest_NQR_line_MHz": 3.49}, "Sb": {"Vzz_1e21_V_per_m2": -2.92, "asymmetry": 0.01, "Vzz_axis": "along b (towards a neighbouring Zn)", "isotope": "121Sb", "quadrupole_coupling_size_MHz": 38.4, "highest_NQR_line_MHz": 11.5}}}, "ground_state": {"method": "r²SCAN", "program": "dft", "energy_above_hull_meV_per_atom": 119, "magnetic_order": "none"}, "notes_on_the_results": {"notes": ["At Sb, a coarser mesh of k-points changes the gradient by 16%.", "By Löwdin's projections, Sb's p orbital along the axis of Vzz holds 1.40 electrons, and the two across it 1.35 each on average. These counts move charge from anions to cations, so they compare only between sites with like neighbours, and to about 0.03 electron. In our tests an imbalance of under 0.2 electron followed the gradient poorly.", "At Ag1, Ag2, Ag3, Zn and In, a coarser mesh of k-points may change the gradient by up to a quarter, or by 0.04 × 10²¹ V/m² where it is small.", "Where the asymmetry is near 1, Vzz's sign and axis say little."]}, "run_times": {"this_property": ["r²SCAN single point with electric field gradients, 2 runs (12 atoms): 14 s (432 k-points) and 31 s (864 k-points) on 16 vCPUs (Intel Xeon).", "r²SCAN single point (12 atoms, 432 k-points): 24 s on 16 vCPUs (Intel Xeon).", "Together these used 18 vCPU-minutes."]}}